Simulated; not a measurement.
{"formula": "Ca4RhZn3", "space_group": "Pmm2", "property": "orbital make-up of the electronic states", "method": {"name": "r²SCAN, with Löwdin's projections of the states", "program": "our DFT code", "known_error": "In our tests on 61 crystals, our DFT code and VASP agreed within 0.05 eV on a centre and 1 point on a share nine times in ten, but another choice of orbitals often changes a share by 10 to 60% of itself, and typically moves a centre by 0.1 eV, or by 0.3 for an early metal's d and 0.7 for a metal's p."}, "notes": ["Our DFT code projects the states on free atoms' orbitals, made orthogonal by Löwdin's method, and our own script averages over energy, so counts and shares are approximate.", "A shell's centre is the mean energy of the middle 80% of its filled states, over all its element's atoms, and its marks are the means around their 10% and 90% points. Its count includes its share of the bonds, so a formally empty shell has one too.", "In our tests against measurement (in arXiv:1505.05245 and arXiv:2007.11150), r²SCAN put the d states of Zn and Cd 1.6 to 3.2 eV too high.", "Energies are from the Fermi level, and states are counted down to −12 eV, or −17 for Zn 3d. A shell may have gaps between its marks, so its centre is a mean and needn't be a level. Weight in a distant band can pull a mark far out, and the centre too.", "Densities of states are of both spins, and are converged to about 5%, except beside narrow peaks and in dips. Those at the Fermi level are averaged over about 0.1 eV, so beside a steep edge they take in its tail.", "The empty d shell of Ca is projected on for the shares, and not for the counts.", "The d shell of Ca is wide enough to take in part of the neighbours' states, so its weight at the Fermi level can be too high."], "caution": "Some of these results are doubtful; see the notes after them.", "structure": {"cell": {"a": 4.229, "b": 4.288, "c": 11.064}, "sites": [["Ca", "1a", 0, 0, 0], ["Ca", "1b", 0, 0.5, 0.3068], ["Ca", "1c", 0.5, 0, 0.5324], ["Ca", "1d", 0.5, 0.5, 0.7994], ["Rh", "1a", 0, 0, 0.7187], ["Zn", "1b", 0, 0.5, 0.6028], ["Zn", "1c", 0.5, 0, 0.2211], ["Zn", "1d", 0.5, 0.5, 0.0973]], "relaxed_in": "r²SCAN", "starting_structure": "a calculated one from the Alexandria database"}, "values": {"filled_shells": {"Rh 4d": {"electrons_per_atom": 9.1, "centre_eV": -1.82, "lower_mark_eV": -2.6, "upper_mark_eV": -1.0}, "Zn 3d": {"electrons_per_atom": 10.0, "centre_eV": -7.34, "lower_mark_eV": -7.7, "upper_mark_eV": -7.1}}, "states_at_the_fermi_level_per_eV_per_atom": 0.57, "mean_states_per_eV_per_atom_in_ranges_from_the_fermi_level": {"−1.5 to 0 eV": 0.58, "−0.3 to 0 eV": 0.61, "0 to 0.3 eV": 0.63, "0 to 1.5 eV": 0.69}, "shares_at_the_fermi_level_percent": {"Ca 3d": 45, "Rh 4d": 6, "the rest": 48}, "states_at_the_fermi_level_per_eV_per_atom_of_its_element": {"Ca 3d": 0.51, "Rh 4d": 0.28, "Zn 3d": 0.007}}, "ground_state": {"method": "r²SCAN", "program": "our DFT code", "energy_above_hull_meV_per_atom": 21, "magnetic_order": "none"}, "notes_on_the_results": {"notes": ["Within 1.5 eV of the Fermi level the density of states, per eV and atom and averaged over about 0.1 eV, is highest (0.99) at the lower end of that range. Within 1.5 eV of the Fermi level it is lowest (0.39) at −0.40 eV.", "The rest of the states lies in shells that aren't named, such as most elements' outer s, or in no orbital, as between the atoms. At the Fermi level it is so large that the named shells are a poor description. Most metals' empty p shells aren't projected on, so their neighbours' counts and shares take in part of that weight."]}, "run_times": {"this_property": ["Our DFT code, r²SCAN single point with density of states, 2 runs (8 atoms, 288 k-points, 1,440-point k-mesh for the density of states): 37 to 39 s each on 16 vCPUs (AMD EPYC).", "Of these, the runs added for the analysis of the shells (methods run: r²SCAN) used 9.9 vCPU-minutes.", "Of these, the runs added for the analysis of the Fermi level (methods run: r²SCAN) used 10 vCPU-minutes.", "A calculation may also rest on runs that weren't added for it."]}}